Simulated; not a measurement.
{"formula": "Cu2Al2TeS3", "space_group": "C2", "property": "refractive index and optical absorption", "method": {"name": "r²SCAN by independent particles, moved to HSE06's gap, without excitons, local fields, phonons or spin–orbit coupling", "program": "dft", "known_error": "In our tests on 54 crystals with direct gaps over 1.2 eV, it missed the refractive index measured below the gap by 3% on average, while Abbe numbers were about a quarter too high, and absorption near the edge was often only half the measured."}, "notes": ["If p, d or f levels of Te form a band edge, spin–orbit coupling mixes them, which can brighten a weak or forbidden transition, though not one that parity forbids, and can shrink the spread between polarisations.", "The onsets share the error of HSE06's gap. In our tests on 80 compounds of Cu or Ag, HSE06 missed the measured gap by 0.35 eV on average, and was usually too narrow.", "The remaining notes are on the crystal's structure and ground state.", "r²SCAN puts Cu's and Ag's filled d levels too high, so such a compound's gap is typically 0.6 to 1.1 eV too narrow, and can close."], "values": {"refractive_index_at_long_wavelengths": 2.51, "electronic_permittivity": 6.29, "refractive_index_at_589_nm": 2.67, "refractive_index_at_589_nm_by_polarisation": {"at 31° from a": 2.66, "along b": 2.66, "at 57° from c": 2.69}, "birefringence_at_long_wavelengths": 0.023, "birefringence_at_589_nm": 0.034, "abbe_number": null, "onset_of_direct_absorption_at_1_per_μm_eV": 2.58, "onset_above_band_gap_eV": 0.2, "onset_of_direct_absorption_at_10_per_μm_eV": 3.65, "direct_absorption_at_589_nm_per_μm": 0, "efficiency_of_an_ideal_solar_cell_0.5_μm_thick_by_direct_absorption_percent": 10.4}, "structure": {"cell": {"a": 12.077, "b": 5.477, "c": 5.485, "beta": 116.09}, "sites": [["Cu", "4c", 0.1373, 0, 0.861], ["Al", "4c", 0.1322, 0.5438, 0.4005], ["Te", "2a", 0, 0.2655, 0], ["S", "2b", 0, 0.7721, 0.5], ["S", "4c", 0.2501, 0.2784, 0.7402]], "relaxed_in": "r²SCAN", "starting_structure": "a calculated one from the Open Quantum Materials Database"}, "ground_state": {"method": "r²SCAN", "program": "dft", "energy_above_hull_meV_per_atom": 46, "magnetic_order": "none"}, "notes_on_the_results": {"notes": ["Every transition is moved up by 0.76 eV, which makes the least direct gap 2.38 eV, as in HSE06. That is also its band gap.", "The transition across r²SCAN's least direct gap, at Γ, is weak: its Kane energy 2|p|²/m is 1.0 eV, as a mean over polarisations. The first transition at that point whose mean Kane energy is 1 eV or more lies 1.09 eV higher.", "Some polarisation reaches 1 per μm at 2.42 eV, and at 2.78 eV all of them do, a spread of 0.36 eV.", "Up to 9 eV, the mean ε₂, smoothed, has peaks of 8.3 at 5.2 eV and 9.9 at 7.4 eV.", "The mean index rises by 0.1544 from 656 to 486 nm, for an Abbe number of 10.8, which doesn't count, since the crystal absorbs at or near those wavelengths.", "Sunlight (AM1.5G) offers 7.7 mA/cm² above the band gap of 2.38 eV, of which a film 500 nm thick on a mirror, with no reflection at its front, absorbs 5.4. With only the radiative loss of a perfect absorber with that gap, a film's efficiency would be 10.4%."]}, "run_times": {"this_property": ["HSE06 single point with band energies (8 atoms, 60 k-points, bands at 4 k-points): 63 s on 16 vCPUs (Intel Xeon).", "r²SCAN single point with independent-particle optics, 2 runs (8 atoms, 96 k-points): 16 s (1 k-point for the optics, 14 empty bands) and 5.0 min (32 empty bands) on 4 vCPUs (Intel Xeon).", "Together these used 38 vCPU-minutes."]}}